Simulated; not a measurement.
{"formula": "TiCo3Ir2Al2", "space_group": "P-4m2", "property": "Mössbauer parameters", "of": {"nucleus": "193Ir"}, "method": {"name": "r²SCAN", "program": "dft", "known_error": "These runs use the DFT code's usual PAW data, as the ground state did."}, "notes": ["The hyperfine field rests on the calculated magnetic order, leaves out its orbital and dipolar parts, which can be as large, and isn't given as a value. It has hardly been tested at this nucleus, and may be several times off.", "Spin–orbit coupling is left out, which can move the gradients at and beside Ir. In our tests it moved some heavy elements' by next to nothing, and Bi's in Bi₂Se₃ by over half.", "The gradients are those of the magnetic state, whose order, uneven filling of the orbitals or slight distortion can give a site a gradient or an asymmetry that the structure's symmetry forbids.", "The remaining notes are on the crystal's structure and ground state.", "r²SCAN puts the magnetic metals Cr, Fe and Co too low in energy beside many of their compounds, so one that has been made can seem unstable, most of all where that element is among its competing phases.", "r²SCAN can give a metal moments that are too large, or that the real one lacks, and can choose the wrong order."], "structure": {"cell": {"a": 4.19, "c": 5.904}, "sites": [["Ti", "1a", 0, 0, 0], ["Co", "1c", 0.5, 0.5, 0.5], ["Co", "2g", 0, 0.5, 0.263], ["Ir", "2g", 0, 0.5, 0.7493], ["Al", "1b", 0.5, 0.5, 0], ["Al", "1d", 0, 0, 0.5]], "relaxed_in": "r²SCAN", "starting_structure": "a calculated one from the Open Quantum Materials Database"}, "values": {"sites": {"Ir": {"isomer_shift_mm_per_s": 1.07, "quadrupole_splitting_mm_per_s": 0.74, "Vzz_1e21_V_per_m2": 4.67, "asymmetry": 0.36, "Vzz_axis": "at right angles to c", "contact_hyperfine_field_T": null}}}, "ground_state": {"method": "r²SCAN", "program": "dft", "energy_above_hull_meV_per_atom": 83, "magnetic_order": "ferromagnetic"}, "notes_on_the_results": {"notes": ["The parameters are for atoms at rest. Velocities are for the γ ray of 73 keV. The splitting has the sign of eQVzz, for the ground level's tabulated quadrupole moment Q of +751 mb (Stone, IAEA, INDC(NDS)-0833, 2021).", "At Ir the calculation gives a contact hyperfine field of +50.8 T, counted as positive along the crystal's net spin moment.", "By Löwdin's projections in the DFT code, Ir's d orbitals hold 8.14 electrons, and dxy + dx²−y² − (dxz + dyz)/2 − dz² is +0.01, with z along the axis of Vzz. These counts move charge from anions to cations, so they compare only between sites with like neighbours, and to about 0.03 electron. A positive imbalance makes Vzz more positive, but uneven p orbitals, which aren't counted, often outweigh it.", "The isomer shift is against Ir metal, from the density at the nucleus by a straight line that is fitted to the measured shifts of 7 sites. So few sites make the known error itself unsure, and five of them are complex ions, which we calculated in salts of our own choice."]}, "run_times": {"this_property": ["r²SCAN single point with electric field gradients (8 atoms, 3,872 k-points, spin-polarised): 58 s on 16 vCPUs (Intel Xeon).", "r²SCAN single point with electric field gradients on a coarser k-mesh as a check (8 atoms, 1,792 k-points, spin-polarised): 1.8 min on 4 vCPUs (Intel Xeon).", "r²SCAN single point (8 atoms, 864 k-points, spin-polarised): 2.5 min on 4 vCPUs (AMD EPYC).", "Together these used 33 vCPU-minutes."]}}